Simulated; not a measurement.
{"formula": "Y2Ag3Ga", "space_group": "Pmm2", "property": "relaxed structure and formation energy", "method": {"name": "r²SCAN", "program": "dft", "known_error": "On alloys and other crystals with few anions or none in our tests, it missed measured formation enthalpies by 0.05 eV per atom and volumes by 1.5% on average. Its competing phases and elements may have used any of our builds. Put on one zero, their energies agreed within 0.13 meV per atom in nine of ten, but about one magnetic run in fifty ended in another state."}, "notes": ["A learned potential took the relaxation's first steps, and DFT finished it. No distortion of lower symmetry was looked for, except any that an order of spins or orbitals brings, so the crystal may be unstable against one.", "The hull is built from a list of measured and predicted phases of these elements, in the same method. Most of those were relaxed by a learned potential and then loosely by DFT, which in a few left the potential's cell as it was.", "In our tests the cohesive energies of 22 transition metals missed by 0.4 eV per atom on average, and a compound carries its elements' errors in proportion.", "The states at the Fermi level are averaged over about 0.1 eV.", "A label such as Y1 counts that element's sites, in the structure's order.", "The formation energy is relative to hcp Y (ferromagnetic in r²SCAN, unlike the real metal; the moments lower that metal by about 40 meV per Y atom), fcc Ag and α-Ga.", "Our list of phases has no other structure of this formula, so none was compared."], "values": {"formation_energy_eV_per_atom": -0.396, "energy_above_hull_meV_per_atom": 48, "cohesive_energy_eV_per_atom": 3.68, "band_gap_eV": 0.0, "states_at_fermi_level_per_eV_per_atom": 0.5, "unenhanced_sommerfeld_coefficient_mJ_per_K2_per_mol_of_atoms": 1.17, "density_g_per_cm3": 7.34, "volume_Å3_per_atom": 21.54, "magnetic_order": "none", "dimensions_of_bonding": 3, "is_polar": true, "nearest_neighbours_Å": {"Ag–Ga": 2.62, "Ag–Ag": 2.73, "Y–Ag": 3.14}, "neighbours": {"Y1": "8 Ag (4 at 3.14, 2 at 3.16 and 2 at 3.26 Å), 4 Ga at 3.18 Å and 2 Y at 3.46 Å", "Y2": "10 Ag (4 at 3.16, 4 at 3.20 and 2 at 3.31 Å), 2 Ga at 3.20 Å and 2 Y at 3.46 Å", "Ag1": "2 Ga at 2.62 Å, 1 Ag at 2.75 Å and 6 Y (2 at 3.16 and 4 at 3.20 Å)", "Ag2": "5 Ag (2 at 2.73, 1 at 2.75 and 2 at 3.46 Å) and 6 Y (4 at 3.16 and 2 at 3.26 Å)", "Ag3": "1 Ga at 2.65 Å, 2 Ag at 2.73 Å and 6 Y (4 at 3.14 and 2 at 3.31 Å)", "Ga": "3 Ag (2 at 2.62 and 1 at 2.65 Å) and 6 Y (4 at 3.18 and 2 at 3.20 Å)"}, "shortest_distances_of_other_pairs_Å": {"Ga–Ga": 3.46}, "lowest_mixture_of_other_formulas": [{"formula": "YAg2", "space_group": "I4/mmm", "share_of_atoms": 0.5, "formation_energy_eV_per_atom": -0.315, "structure_is_from": "the Materials Project"}, {"formula": "YAgGa", "space_group": "Imm2", "share_of_atoms": 0.5, "formation_energy_eV_per_atom": -0.573, "structure_is_by_analogy": true}], "energy_above_that_mixture_meV_per_atom": 48}, "structure": {"cell": {"a": 3.464, "b": 4.574, "c": 8.158}, "sites": [["Y", "1a", 0, 0, 0], ["Y", "1b", 0, 0.5, 0.4977], ["Ag", "1c", 0.5, 0, 0.3241], ["Ag", "1c", 0.5, 0, 0.6609], ["Ag", "1d", 0.5, 0.5, 0.843], ["Ga", "1d", 0.5, 0.5, 0.1679]], "relaxed_in": "r²SCAN", "before_relaxation": {"source": "a guess, made by putting other elements into a known structure and scaling its cell", "space_group": "Pmm2", "cell": {"a": 3.565, "b": 4.597, "c": 8.125}, "sites": [["Y", "1a", 0, 0, 0], ["Y", "1b", 0, 0.5, 0.4948], ["Ag", "1c", 0.5, 0, 0.3227], ["Ag", "1c", 0.5, 0, 0.66], ["Ag", "1d", 0.5, 0.5, 0.841], ["Ga", "1d", 0.5, 0.5, 0.1676]]}}, "notes_on_the_results": {"notes": ["No lower state came from starting with parallel or opposed spins."]}, "run_times": {"relaxation_and_ground_state": ["The learned potential PET-MAD, first guess at the structure, which DFT may not use (6 atoms): 10 s on 4 vCPUs (AMD EPYC).", "r²SCAN single point, 11 runs: from 10 s (6 atoms, 252 k-points, light settings) to 35 s (12 atoms, 120 k-points, spin-polarised, light settings) on 4 vCPUs (AMD EPYC), summing to 3.6 min.", "r²SCAN single point, 2 runs (12 atoms, spin-polarised, light settings): 13 s (126 k-points) and 16 s (144 k-points) on 16 vCPUs (AMD EPYC).", "r²SCAN relaxation (6 atoms, 288 k-points, 4 steps): 22 s on 4 vCPUs (AMD EPYC).", "r²SCAN single point with band energies (6 atoms, 336 k-points, bands at 302 k-points): 11 s on 16 vCPUs (AMD EPYC).", "Together these used 27 vCPU-minutes."]}}